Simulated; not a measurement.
{"formula": "BaZn2(BO3)2", "space_group": "P-1", "property": "lattice thermal conductivity", "of": {"temperature_K": 600}, "method": {"name": "the phonons' Boltzmann equation with three-phonon, four-phonon and isotope scattering, and wave-like tunnelling between branches, on forces from r²SCAN", "program": "The DFT code, phono3py 4.13 and FourPhonon 1.3, with our own scripts for the force constants", "known_error": "In our tests near 300 K, some in PBEsol, crystals that were too anharmonic for this method or had imaginary modes came out at 0.3 to 4 times the measured value."}, "notes": ["The crystal is taken as perfectly ordered, and any mixing of its elements on one kind of site, as in a solid solution, would usually lower the conductivity, and greatly if their masses differ widely.", "An element's sites are numbered in the order in which the structure lists them.", "Wavevectors q are in the reciprocal axes of the conventional cell.", "The remaining notes are on the crystal's structure and ground state.", "The gap in r²SCAN is typically 20 to 30% too narrow, by our tests."], "caution": "Some of these results are doubtful; see the notes after them.", "values": {"conductivity_W_per_m_K": null}, "structure": {"cell": {"a": 4.964, "b": 5.14, "c": 6.901, "alpha": 86.95, "beta": 72.48, "gamma": 62.17}, "sites": [["Ba", "1a", 0, 0, 0], ["Zn", "2i", 0.439, 0.3073, 0.6414], ["B", "2i", 0.2578, 0.3154, 0.279], ["O", "2i", 0.0186, 0.5497, 0.2283], ["O", "2i", 0.3105, 0.032, 0.2489], ["O", "2i", 0.4819, 0.3506, 0.3439]], "relaxed_in": "r²SCAN", "starting_structure": "a calculated one from the Alexandria database"}, "ground_state": {"method": "r²SCAN", "program": "dft", "energy_above_hull_meV_per_atom": 38, "magnetic_order": "none"}, "notes_on_the_results": {"notes": ["The conductivity isn't settled, since at 600 K the calculated widths of its phonons are on average 28.1% of their frequencies, counting none as over 100%, and we trust this perturbation theory only up to 8%. Without four-phonon scattering, whose calculated rates are unsure once they are so high, the mean width would be 8.2%. The fitted force constants give no imaginary phonon.", "The solution itself came to 0.82 W/(m K), as a mean over directions. That and the figures below may be far off, and count as no values. In our tests, crystals that were too anharmonic mostly came out at 0.4 to 0.9 times their measured conductivities, but CuI at 4 times. The force constants were fitted to the forces in 142 randomly displaced supercells, with Born charges found by perturbation theory with r²SCAN.", "By direction, the solution came to 0.91 W/(m K) along a, 0.92 along b and 0.74 along c, and its principal values are 0.48, 0.91 and 1.08. The lowest lies 24° from the normal to a and b.", "The heat capacity is 2.67 MJ/(m³ K). In displacements as large as classical thermal motion's, the cubic forces are 21% of the harmonic ones. The strongest bonds set that figure, which says little of a loosely held atom. Over all the modes, most of which carry little heat, the phonons' widths are on average 28.1% of their frequencies, and would be 8.2% without four-phonon scattering. Four-phonon collisions make 63% of the scattering of those that carry the heat.", "Half of the heat is carried by phonons below 84 cm⁻¹, and nine tenths below 388, in a spectrum that reaches 1402 and whose widest gap runs from 958 to 1181. Half is carried by free paths of over 0.42 nm, in modes that hold 3.6% of the heat capacity. Half is carried by phonons that are faster than 2.2 km/s, and half by those that live longer than 0.20 ps. These medians follow whichever modes still carry the heat, so more scattering can raise them. Those figures are of the mean over directions. In the worst one, half of the heat is carried by modes that hold 2.1% of the heat capacity, and the carriers' velocities have a median component that way of 1.2 km/s, and their lifetimes a median of 0.21 ps. In the best, those are 2.2%, 1.8 km/s and 0.17 ps.", "By frequency, in steps of 200 cm⁻¹ from zero, the shares of the heat are 76, 15, 1, 1, 0, 0 and 6%. By branch, counted from the lowest at each wavevector, the first 6 carry 15, 21, 9, 5, 4 and 5%, and the other 27 together 41%.", "These are the 8 modes with the largest shares of the heat on this mesh of 847 wavevectors, each with its number of equivalent wavevectors, its frequency, speed and lifetime, and their joint share: branch 2 at q = (0, 0, 1/7), ×2, 20 cm⁻¹, 3.3 km/s, 4.7 ps, 3.4%; branch 1 at q = (1/11, 0, 0), ×2, 16 cm⁻¹, 2.8 km/s, 4.0 ps, 1.8%; branch 2 at q = (2/11, 2/11, 1/7), ×2, 37 cm⁻¹, 4.3 km/s, 1.7 ps, 1.3%; branch 3 at q = (1/11, 0, 0), ×2, 37 cm⁻¹, 5.7 km/s, 0.66 ps, 1.2%; branch 3 at q = (1/11, 1/11, 0), ×2, 36 cm⁻¹, 5.1 km/s, 0.73 ps, 1.1%; branch 2 at q = (1/11, 0, −1/7), ×2, 27 cm⁻¹, 2.8 km/s, 2.9 ps, 1.0%; branch 2 at q = (1/11, 0, 0), ×2, 20 cm⁻¹, 2.8 km/s, 2.3 ps, 1.0%; branch 1 at q = (1/11, 1/11, 1/7), ×2, 12 cm⁻¹, 2.2 km/s, 3.5 ps, 1.0%. The modes nearest Γ also stand for the longer waves that the mesh misses, so their shares, and those of the lowest frequencies, depend on the mesh. The four-phonon rates are sampled at random, so the lifetime and share of a mode that is scattered mostly that way can be far off.", "It would be 77% higher without four-phonon scattering, the same with one isotope of each element, and the same by relaxation times, which treat every collision as resisting the flow. Tunnelling between modes gives 76% of it, or 0.62 W/(m K), which is left out of the shares of the heat above. Our own correction for the longest sound waves, which phono3py's mesh samples poorly, gives 2% of the conductivity. In grains of 100 nm, whose walls scatter every phonon, it is 0.82 W/(m K), or 100% as much. That includes 0.62 W/(m K) of tunnelling, which was calculated again with the walls' scattering added to the modes' widths. Of the heat in those grains, tunnelling aside, half is carried below 87 cm⁻¹ and nine tenths below 390, and the lowest three branches carry 43%. With tunnelling, the conductivity within such a grain is 0.91 W/(m K) along a, 0.92 along b and 0.73 along c. Tunnelling isn't calculated again for the mean values without four-phonon scattering and with one isotope of each element, but is held at 0.62 W/(m K).", "By the fitted force constants, the lowest optical mode at Γ is 56 cm⁻¹, with 64% of its kinetic energy on O (61% on O2) and 26% on Ba; and the lowest mode of the waves that double the cell, at q = (0, 1/2, 1/2), is 14 cm⁻¹, with 47% of its kinetic energy on Ba, 32% on Zn and 20% on O. Under 40 cm⁻¹ the fit can be off by tens of cm⁻¹, and can hide a weak instability. A mode can be low because its atoms are heavy, so these shares needn't show which atom is held most loosely.", "At 600 K its phonons are strongly damped. Heat then also shifts their frequencies, which is left out, and can change the value by a third or more. The widths and the four-phonon share may be too high, and the conductivity too low, since the crystal has stiff bonds, with phonons up to 1402 cm⁻¹, and where such bonds swing, as in a molecular ion, this method can overstate four-phonon scattering.", "In its harmonic spectrum, by frozen waves, a mode at Γ or on the zone's boundary is too soft, beside the calculation's noise, to be sure of its frequency or that it's real.", "The remaining notes are on the crystal's structure and ground state.", "Another structure of this formula, a measured one (COD 1511004) in space group P2_12_12_1, lies 33 meV per atom below the crystal."]}, "run_times": {"this_property": ["Drawing of randomly displaced supercells: 2 s on 4 vCPUs (Intel Xeon).", "r²SCAN single point, 120 runs: from 9 s (33 atoms, 2×2×2 k-mesh) to 24 s (55 atoms, 6 k-points) on 4 vCPUs, summing to 32 min.", "r²SCAN single point, 26 runs (55 atoms): from 6 s to 25 s (both of those: 2×2×2 k-mesh) on 16 vCPUs, summing to 4.3 min.", "r²SCAN DFPT permittivity and Born charges with their ground state (11 atoms, 75 k-points, further k-points of its own for the field's response): 8 s on 16 vCPUs (AMD EPYC).", "phono3py and FourPhonon, phonon Boltzmann transport with three-phonon scattering and randomly sampled four-phonon processes, after a fit of force constants to given forces (11 atoms, 847 three-phonon q-points): 11 min on 16 vCPUs (AMD EPYC).", "Together these used 6.3 vCPU-hours."]}}